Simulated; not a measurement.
{"formula": "In2Ge2O7", "space_group": "Fd-3m", "property": "point defect", "of": {"defect": "Ge vacancy"}, "method": {"name": "r²SCAN supercell at one k-point, searched from several starting structures in PBEsol, corrected for its size, and set against HSE06's band edges", "program": "VASP 6.6.1, with our DFT code for the band edges and the permittivity, our DFT code for the search for higher spins, and pydefect 0.10.1 for the correction", "known_error": "This sort of defect wasn't checked systematically, but donors' levels deeper than 0.1 eV were 0.4 eV from measured ones on average, and anion vacancies' 0.6 eV; formation energies were 0.5 eV off for Schottky and Frenkel pairs, nearly all in halides, and a like calculation of neutral oxygen vacancies was 0.8 eV off."}, "notes": ["At a charge of −2 or above, the vacancy's holes can bond the anions around it in many ways. So further starting structures brought those anions together, or moved one towards the empty site. The most promising new structures, if any, were also relaxed in r²SCAN, and count where it finds them clearly lower. A still lower one isn't ruled out.", "O₂ is taken as no richer than at 1000 K and 1 bar, and all else is at 0 K.", "The remaining notes are on the crystal's structure and ground state.", "The gap of an oxide of Zn, Cd, In or tetravalent Sn in r²SCAN is often half the real one."], "caution": "Some of these results are doubtful; see the notes after them.", "structure": {"origin_choice": 2, "cell": {"a": 9.738}, "sites": [["In", "16c", 0, 0, 0], ["Ge", "16d", 0.5, 0.5, 0.5], ["O", "8a", 0.125, 0.125, 0.125], ["O", "48f", 0.4214, 0.125, 0.125]], "relaxed_in": "r²SCAN", "starting_structure": "a calculated one from the Materials Project"}, "values": {"host_band_gap_eV": 3.09, "stable_charges": null, "transition_levels": [{"charges": "+4/+3", "above_valence_band_eV": 0.85, "below_conduction_band_eV": 2.23}, {"charges": "+3/+2", "above_valence_band_eV": null, "below_conduction_band_eV": null}, {"charges": "+2/0", "above_valence_band_eV": null, "below_conduction_band_eV": null}, {"charges": "0/-2", "above_valence_band_eV": null, "below_conduction_band_eV": null}, {"charges": "-2/-4", "above_valence_band_eV": null, "below_conduction_band_eV": null}], "formation_energy_with_fermi_level_at_valence_band_top_eV": {"+4": 1.43, "+3": 2.29, "+2": null, "0": 6.64, "-1": 8.98, "-2": 11.22, "-4": null}, "formation_energy_with_fermi_level_in_mid_gap_eV": null, "growth_for_these_energies": {"favours_the_defect": "most", "chemical_potentials_from_elements_at_0_K_eV": {"Ge": -3.3}, "in_equilibrium_with": ["O₂ gas at 1000 K and 1 bar", "solid In₂O₃ from the Materials Project"]}, "opposite_growth": {"chemical_potentials_from_elements_at_0_K_eV": {"Ge": 0.0}, "in_equilibrium_with": ["elemental Ge"], "adds_to_formation_energy_eV": 3.3}, "unpaired_electrons": {"+4": 2, "+3": 3, "+2": 0, "0": 0, "-2": 0, "-4": null}}, "ground_state": {"method": "r²SCAN", "program": "our DFT code", "energy_above_hull_meV_per_atom": 0, "magnetic_order": "none"}, "notes_on_the_results": {"notes": ["Charges from +4 to −4 were calculated, in a supercell of 88 atoms whose images lie 9.7 Å apart. There, at one mean-value k-point, away from Γ, VASP relaxed 70 defect structures with PBEsol, and then, with r²SCAN, the best at each charge that the defect held. A relaxation stops, often at its first step in the second functional, once it is predicted to gain under 4 meV more in the first or 8 meV in the second, and that gain is counted. One that runs out of steps may have up to 50 meV left. The size correction (after Kumagai and Oba) uses a static permittivity of 19.8.", "Aligned by the mean electrostatic potential, HSE06's valence-band top lies 0.80 eV below r²SCAN's, and its conduction-band bottom 0.21 eV above r²SCAN's, whose gap is 2.07 eV with the supercell's settings. Unless it is said below, a deep level stays put while those edges move, so its depth changes by that edge's shift.", "At a charge of −4, its 6 nearest O (at first 1.88 Å away) move about 0.15 Å outwards. At a charge of −2, its 6 nearest O (at first 1.88 Å away) move by up to 0.5 Å outwards and 0.1 Å inwards, and two O have formed a bond of 1.47 Å. At a charge of 0, one O atom nearby moves 1.4 Å, and then has 2 O at 1.44 Å. At a charge of +3, with three unpaired electrons and 88% of the atoms' spin on four O, one O atom nearby moves 1.4 Å, and then has 1 O at 1.30 Å, while 2 other O atoms move 0.8 Å, and 4 atoms have between them formed 2 O–O bonds of 1.26 to 1.30 Å. At a charge of +4, with two unpaired electrons and 89% of the atoms' spin on four O, one O atom nearby moves 1.4 Å, and then has 1 O at 1.28 Å, while 2 other O atoms move 0.8 to 1.0 Å, and 5 atoms have between them formed 3 O–O bonds of 1.28 to 1.45 Å.", "At a charge of +2 it or the atoms near it can rearrange, but the best such structure that was found seems to miss being stable by 0.37 eV (which isn't settled) where it comes nearest: one O atom nearby moves 1.1 Å, and then has 2 O at 1.43 to 1.50 Å, while 3 other O atoms move 0.6 to 1.0 Å, and 4 atoms have between them formed 3 O–O bonds of 1.39 to 1.50 Å.", "Where a closed shell's last filled and first empty orbitals lay close in energy and were at least partly localised, our DFT code relaxed it in r²SCAN both without spin and as a triplet. For the charge of +4, where they lay 0.86 eV apart, the triplet was then relaxed in VASP too, and there it lies 0.25 eV lower than the closed shell, and so takes its place. No state with opposed spins and no net moment was sought.", "The following capture's numbers are only for information, and aren't settled, since the energy of one of its two charges isn't. At a charge of +1 the defect can capture an electron from the conduction-band bottom, which frees 1.71 eV. The atoms then move, by 2.1 amu^½ Å in mass-weighted distance, and give 0.78 eV to phonons, so the emission peaks at 0.93 eV. Of that relaxation, 0.40 eV is the correction for the cell's size, mostly for the ions' polarisation beyond it. The motion and its forces are only those within the cell. By the forces that set off that motion, the phonons' mean energy is 71 meV, and so the Huang–Rhys factor is 11. That makes the band 0.55 eV wide at half its height in the cold, and 0.59 eV at 300 K. The two states' parabolas cross 0.28 eV up, which is the classical barrier to capture without light. Any error in HSE06's gap passes into these energies. This capture is at the level (+1/0), 1.38 eV above the valence-band top and 1.71 eV below the conduction-band bottom. That isn't among the levels above, since the state at a charge of +1 seems to miss being stable by 0.07 eV (which isn't settled) where it comes nearest. In that state, with one unpaired electron and 59% of the atoms' spin on three O, one O atom nearby moves 1.5 Å towards the site, and then has 2 O at 1.40 Å. Stiff modes rule the phonons' mean energy, so the Huang–Rhys factor is a lower bound. In our tests in GaN, this method's emission peaks were 0.15 to 0.9 eV too low.", "This method gives each carrier all of its band edge's move from r²SCAN to HSE06, or none of it, though a carrier may really take a part. Carriers that several atoms near the defect share are given none, which may leave the calculated state too low at a charge of +4 and +1. So the energy at a charge of +1 turns on that, and isn't settled.", "Where this defect's charge is +4, +3, +2 or +1, an atom has left its site, or a carrier lies some way off, so the defect has no clear centre. The size correction's point charge is then put at whichever of several places, among the defect's parts, makes the correction largest. One point charge describes so extended a defect only roughly, so those energies and their levels are less sure.", "The closed shell at a charge of +2 came out unstable beside a stable open one, from whose structure it wasn't started. So a lower form or spin of it may have been missed, and its energy and levels aren't settled. That charge may be the lowest in mid-gap, so the energy there isn't settled. With the Fermi level at the conduction-band bottom, In on Ge's site and a distant vacancy of In together seem to cost less, so there this vacancy may turn into such a pair.", "These numbers aren't settled, and are only for information. With the Fermi level at the valence-band top, the formation energy came out at 4.10 eV at a charge of +2 and 5.26 eV at +1. Counted from the valence-band top, the runs put the level (+3/0) at 1.45 eV. In mid-gap the formation energy came out at 6.64 eV.", "The size correction reaches 2.4 eV, so the energy at a charge of −4 is less sure. Each charge's spin was chosen at a k-point that splits degenerate levels, and in PBEsol unless another came close there or a triplet was run as above, so a higher one may be the true one. Only the nearest neighbours are listed, so longer bonds may be left out. HSE06 often makes so wide a gap too narrow, by a few tenths of an eV or, in the widest, by over 2 eV, so levels may lie further from one edge or both than is given, and one just inside the true gap may be missed. The edges' error also passes into the formation energies of charged states, and of those with a shallow or localised carrier.", "Separate calculations, on this crystal or similar ones, suggest that, at a charge of −3 or −4, the vacancy may have a lower structure than this search found, in which an atom of another element has left its own site for the empty one. So the values that this is estimated to change most aren't given, and others may be off by some tenths of an eV. The other values and notes are for the structures that were found, which may persist behind a barrier that wasn't calculated."]}, "run_times": {"this_property": ["Our DFT code, r²SCAN single point (22 atoms, 4×4×4 k-mesh): 5 s on 4 vCPUs (AMD EPYC 9R45).", "Our DFT code, HSE06 single point with band energies (22 atoms, 4×4×4 k-mesh, bands at 1 k-point): 37 s on 16 vCPUs (AMD EPYC).", "Our DFT code, r²SCAN single point with band energies (22 atoms, 5×5×5 k-mesh, bands at 4 k-points): 7 s on 4 vCPUs (AMD EPYC 9R45).", "Our DFT code, r²SCAN DFPT Γ-point phonons, permittivity and Born charges with their ground state (22 atoms, 4×4×4 k-mesh, further k-points of its own for the field's response): 2.2 min on 4 vCPUs (Intel Xeon).", "pydefect, finite-size charge corrections, 81 runs: 2 to 5 s each on 4 vCPUs, summing to 3.3 min.", "Our DFT code, r²SCAN relaxation of a supercell's atoms, to compare its spins, 2 runs (87 atoms, 1 k-point): 3.1 min (5 steps) and 14 min (spin-polarised, 10 steps) on 4 vCPUs (Intel Xeon).", "Its runs, timed or not, include those on the perfect crystal, and any on an element, but not those behind its hull of competing phases."]}}